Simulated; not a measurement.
{"formula": "RbNaWS4", "space_group": "P2_1/m", "property": "effective masses", "method": {"name": "r²SCAN+rVV10 without spin–orbit coupling or phonons, as the bare bands' conductivity masses, averaged over each edge's carriers at 300 K", "program": "The DFT code and BoltzTraP2 26.3.1", "known_error": "In our tests against HSE06 with spin–orbit coupling, r²SCAN's mean masses were 8% off for the electrons of 12 semiconductors and 13% off for the holes of nine, which were mostly too light."}, "notes": ["A carrier's mass is the harmonic mean over directions.", "The distance to the next band is the least at one k-point, among the states within 0.1 eV of the edge.", "Coordinates of k are in the reciprocal axes of the conventional cell.", "The remaining notes are on the crystal's structure and ground state.", "The gap in r²SCAN+rVV10 is typically 20 to 30% too narrow, by our tests."], "structure": {"cell": {"a": 6.552, "b": 6.9, "c": 8.977, "beta": 108.45}, "sites": [["Rb", "2e", 0.2189, 0.25, 0.4275], ["Na", "2e", 0.2714, 0.25, 0.9551], ["W", "2e", 0.7042, 0.25, 0.8165], ["S", "2e", 0.9006, 0.25, 0.0629], ["S", "2e", 0.9033, 0.25, 0.6592], ["S", "4f", 0.5089, 0.4964, 0.23]], "relaxed_in": "r²SCAN+rVV10", "starting_structure": "a calculated one from the Alexandria database"}, "values": {"electron_mass_mₑ": 1.1, "electron_masses_by_direction_mₑ": {"along b": 0.6, "at 12° from [10−1]": 1.4, "at 6° from [101]": 2.3}, "electron_density_of_states_mass_mₑ": 1.2, "effective_density_of_conduction_states_at_300_K_per_cm3": 3.2e+19, "conduction_bottom_at": "Γ", "distance_to_the_next_conduction_band_eV": 0.43, "hole_mass_mₑ": 1.6, "hole_masses_by_direction_mₑ": {"along b": 0.65, "at 5° from the normal to the bc plane": 4.1, "at 5° from c": 14}, "hole_density_of_states_mass_mₑ": 3.9, "effective_density_of_valence_states_at_300_K_per_cm3": 2e+20, "valence_top_at": "near k = (0.37, 0, −0.3)", "distance_to_the_next_valence_band_eV": 0.01}, "ground_state": {"method": "r²SCAN+rVV10", "program": "dft", "energy_above_hull_meV_per_atom": 3, "magnetic_order": "none"}, "run_times": {"this_property": ["r²SCAN+rVV10 single point with band energies, 5 runs (14 atoms, 24 k-points): from 7 s (bands at 48 k-points) to 47 s (bands at 320 k-points) on 16 vCPUs (Intel Xeon), summing to 2.0 min.", "r²SCAN+rVV10 single point with band energies (14 atoms, 24 k-points, bands at 1 k-point): 25 s on 4 vCPUs (Intel Xeon).", "BoltzTraP2, band interpolation and Boltzmann transport (14 atoms, 7 bands, 549 irreducible k-points): 7 s on 4 vCPUs (AMD EPYC).", "Together these used 34 vCPU-minutes."]}}